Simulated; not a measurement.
{"formula": "CoSb3", "space_group": "Im-3", "property": "the elastic constants, and the bulk, shear and Young's moduli", "method": {"name": "small strains, starting from the crystal as relaxed in MS2", "program": "VASP 6.6.1", "run_in": "MS2", "as_run": ["VASP strained the relaxed crystal, in MS2."], "in_general": "The cell is strained slightly along each independent direction, its atoms are relaxed, and the elastic constants are read from the stresses, in the ground state's own method and magnetic order. The moduli are Hill's means for a dense polycrystal at 0 K. They say how a perfect crystal gives at first, and nothing of when it yields or breaks. Our DFT code, VASP or ABINIT gives the forces and stresses, and our own scripts fit the constants to them. Outside our DFT code they also relax the atoms, and they correct VASP's stress for its cutoff."}, "notes": ["VASP strained the relaxed crystal, in MS2."], "structure": {"cell": {"a": 9.018}, "sites": [["Co", "8c", 0.25, 0.25, 0.25], ["Sb", "24g", 0, 0.1591, 0.334]], "relaxed_in": "MS2", "starting_structure": "a measured one from the Crystallography Open Database"}, "values": {"bulk_modulus_in_GPa": 93, "shear_modulus_in_GPa": 65, "Young's_modulus_in_GPa": 157}, "notes_on_the_results": {"notes": ["Elastic constants in GPa (atoms relaxed under strains of about 1%): C₁₁ = 203, C₁₂ = 38.1, C₄₄ = 54.7.", "A polycrystal, by Hill's mean: bulk modulus 93.2 GPa, shear modulus 64.6 GPa, Young's modulus 157 GPa, Poisson's ratio 0.22."]}, "run_times": {"this_calculation": ["The learned potential PET-OMat, finite-difference Hessian to precondition DFT's relaxation, 2 runs (16 atoms): 10 s each on 4 vCPUs (AMD EPYC).", "VASP, MS2 relaxation in a fixed cell for the elastic constants, 2 runs (16 atoms, 6×6×6 k-mesh, 3 steps): 42 to 50 min each on 32 vCPUs.", "Together these used 49 vCPU-hours."]}}